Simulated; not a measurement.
{"formula": "Cu3VS4", "space_group": "P-43m", "property": "point defect", "of": {"defect": "F on S's site"}, "method": {"name": "r²SCAN supercell at one k-point, searched from several starting structures in PBEsol, corrected for its size, and set against HSE06's band edges", "program": "VASP 6.6.1, with our DFT code for the band edges and the permittivity, and pydefect 0.10.1 for the correction", "known_error": "Twenty donors' levels were 0.15 eV from measured ones on average, but the seven deeper than 0.1 eV were 0.4 off and the worst 1.4; formation energies were 0.5 eV off for Schottky and Frenkel pairs, nearly all in halides, and a like calculation of neutral oxygen vacancies was 0.8 eV off."}, "notes": ["Charges from +1 to −1 were calculated, in a supercell of 64 atoms whose images lie 10.8 Å apart. There, at one mean-value k-point, away from Γ, VASP relaxed nine defect structures with PBEsol, and then, with r²SCAN, the best at each charge that the defect held. A relaxation stops, often at its first step in the second functional, once it is predicted to gain under 4 meV more in the first or 8 meV in the second, and that gain is counted. One that runs out of steps may have up to 50 meV left. The size correction (after Kumagai and Oba) uses a static permittivity of 7.2.", "F₂ is taken as no richer than at 1000 K and 1 bar, and all else is at 0 K.", "Each charge's spin was chosen in PBEsol, at a k-point that splits degenerate levels, so a higher one may be the true one. Only the nearest neighbours are listed, so longer bonds may be left out.", "The remaining notes are on the crystal's structure and ground state.", "r²SCAN puts Cu's and Ag's filled d levels too high, so such a compound's gap is typically 0.6 to 1.1 eV too narrow, and can close."], "structure": {"cell": {"a": 5.375}, "sites": [["Cu", "3c", 0, 0.5, 0.5], ["V", "1b", 0.5, 0.5, 0.5], ["S", "4e", 0.2632, 0.2632, 0.2632]], "relaxed_in": "r²SCAN", "starting_structure": "a measured one from the Crystallography Open Database"}, "values": {"host_band_gap_eV": 2.04, "stable_charges": [1, 0, -1], "transition_levels": [{"charges": "+1/0", "above_valence_band_eV": 0.83, "below_conduction_band_eV": 1.2}, {"charges": "0/-1", "above_valence_band_eV": 1.75, "below_conduction_band_eV": 0.29}], "formation_energy_with_fermi_level_at_valence_band_top_eV": {"+1": 1.0, "0": 1.83, "-1": 3.58}, "formation_energy_with_fermi_level_in_mid_gap_eV": 1.83, "growth_for_these_energies": {"favours_the_defect": "most", "chemical_potentials_from_elements_at_0_K_eV": {"F": -3.35, "S": -0.67}, "in_equilibrium_with": ["elemental Cu", "solid Cu₃S₂ (structure by analogy)", "solid VF₃ from the Materials Project"]}, "unpaired_electrons": {"+1": 0, "0": 1, "-1": 2}, "capture_of_a_carrier": {"charge_before": 1, "captures": "electron", "zero_phonon_line_eV": 1.2, "relaxation_energy_eV": 0.1, "mean_phonon_energy_meV": 47, "huang_rhys_factor": 2.0, "classical_barrier_to_nonradiative_capture_eV": 3.2, "emission_peak_if_radiative_eV": 1.11, "emission_width_at_300_K_eV": 0.19}}, "ground_state": {"method": "r²SCAN", "program": "our DFT code", "energy_above_hull_meV_per_atom": 0, "magnetic_order": "none"}, "notes_on_the_results": {"notes": ["Aligned by the mean electrostatic potential, HSE06's valence-band top lies 0.58 eV below r²SCAN's, and its conduction-band bottom 0.26 eV above r²SCAN's, whose gap is 1.19 eV with the supercell's settings. Unless it is said below, a deep level stays put while those edges move, so its depth changes by that edge's shift.", "At a charge of +1, it has 1 V at 1.81 Å, where S had 1 V at 2.20 Å and 3 Cu at 2.29 Å (of which 3 Cu are now 2.62 Å away), and lies 0.4 Å off the site. At a charge of 0, with one unpaired electron and 88% of the atoms' spin on one V, it has 1 V at 1.83 Å, where S had 1 V at 2.20 Å and 3 Cu at 2.29 Å (of which 3 Cu are now 2.61 to 2.71 Å away), and lies 0.3 Å off the site. At a charge of −1, with two unpaired electrons and 86% of the atoms' spin on one V, it has 1 V at 1.86 Å, where S had 1 V at 2.20 Å and 3 Cu at 2.29 Å (of which 3 Cu are now 2.63 to 2.72 Å away).", "At a charge of +1 the defect can capture an electron from the conduction-band bottom, which frees 1.20 eV. The atoms then move, by 0.9 amu^½ Å in mass-weighted distance, and give 0.10 eV to phonons, so the emission peaks at 1.11 eV. By the forces that set off that motion, the phonons' mean energy is 47 meV, and so the Huang–Rhys factor is 2.0. That makes the band 0.16 eV wide at half its height in the cold, and 0.19 eV at 300 K. The two states' parabolas cross 3.2 eV up, which is the classical barrier to capture without light. Any error in HSE06's gap passes into these energies. Stiff modes rule the phonons' mean energy, so the Huang–Rhys factor is a lower bound. In our tests in GaN, this method's emission peaks were 0.15 to 0.9 eV too low."]}, "run_times": {"this_property": ["Our DFT code, r²SCAN single point (8 atoms, 54 k-points): 7 s on 4 vCPUs (AMD EPYC).", "Our DFT code, HSE06 single point with band energies (8 atoms, 5×5×5 k-mesh, bands at 4 k-points): 64 s on 16 vCPUs (AMD EPYC).", "Our DFT code, r²SCAN single point with band energies (8 atoms, 128 k-points, bands at 4 k-points): 7 s on 4 vCPUs (AMD EPYC).", "Our DFT code, r²SCAN DFPT Γ-point phonons, permittivity and Born charges with their ground state (8 atoms, 5×5×5 k-mesh, further k-points of its own for the field's response): 19 s on 16 vCPUs (AMD EPYC).", "pydefect, finite-size charge corrections, 10 runs: 2 to 3 s each on 4 vCPUs, summing to 23 s.", "Its runs, timed or not, include those on the perfect crystal, and any on an element, but not those behind its hull of competing phases."]}}